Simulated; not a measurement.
{"formula": "Mg8Zn2In", "space_group": "C2/m", "property": "relaxed structure and formation energy", "method": {"name": "r²SCAN", "program": "dft", "known_error": "On alloys and other crystals with few anions or none in our tests, it missed measured formation enthalpies by 0.05 eV per atom and volumes by 1.5% on average. Its competing phases and elements may have used any of our builds. Put on one zero, their energies agreed within 0.13 meV per atom in nine of ten, but about one magnetic run in fifty ended in another state."}, "notes": ["A learned potential took the relaxation's first steps, and DFT finished it. No distortion of lower symmetry was looked for, except any that an order of spins or orbitals brings, so the crystal may be unstable against one.", "The hull is built from a list of measured and predicted phases of these elements, in the same method. Most of those were relaxed by a learned potential and then loosely by DFT, which in a few left the potential's cell as it was.", "The states at the Fermi level are averaged over about 0.1 eV.", "A label such as Mg1 counts that element's sites, in the structure's order.", "The formation energy is relative to hcp Mg, hcp Zn and tetragonal In.", "Our list of phases has no other structure of this formula, so none was compared."], "values": {"formation_energy_eV_per_atom": -0.017, "energy_above_hull_meV_per_atom": 68, "cohesive_energy_eV_per_atom": 1.75, "band_gap_eV": 0.0, "states_at_fermi_level_per_eV_per_atom": 0.4, "unenhanced_sommerfeld_coefficient_mJ_per_K2_per_mol_of_atoms": 0.94, "density_g_per_cm3": 3.08, "volume_Å3_per_atom": 21.6, "magnetic_order": "none", "dimensions_of_bonding": 3, "is_polar": false, "nearest_neighbours_Å": {"Mg–Zn": 2.68, "Mg–In": 2.96}, "neighbours": {"Mg1": "2 Zn at 2.68 Å (141° apart), 1 In at 2.96 Å and 8 Mg at 3.13 to 3.62 Å", "Mg2": "2 Zn at 2.81 Å, 1 In at 2.97 Å and 10 Mg at 2.97 to 3.62 Å", "Mg3": "2 Zn at 2.71 and 2.78 Å, 9 Mg at 3.03 to 3.48 Å and 2 In at 3.31 and 3.33 Å", "Zn": "8 Mg at 2.68 to 2.81 Å", "In": "12 Mg at 2.96 to 3.33 Å [cuboctahedron]"}, "lowest_mixture_of_other_formulas": [{"formula": "Mg3In", "space_group": "Pm-3m", "share_of_atoms": 0.364, "formation_energy_eV_per_atom": -0.111, "structure_is_from": "the Materials Project"}, {"formula": "Mg", "share_of_atoms": 0.364}, {"formula": "MgZn2", "space_group": "P6_3/mmc", "share_of_atoms": 0.273, "formation_energy_eV_per_atom": -0.165, "structure_is_from": "the Materials Project"}], "energy_above_that_mixture_meV_per_atom": 68}, "structure": {"cell": {"a": 7.953, "b": 12.493, "c": 5.041, "beta": 108.42}, "sites": [["Mg", "4g", 0, 0.2367, 0], ["Mg", "4i", 0.3937, 0, 0.1989], ["Mg", "8j", 0.2011, 0.123, 0.5977], ["Zn", "4h", 0, 0.309, 0.5], ["In", "2a", 0, 0, 0]], "relaxed_in": "r²SCAN", "before_relaxation": {"source": "a calculated one from the Alexandria database", "space_group": "C2/m", "cell": {"a": 7.879, "b": 12.644, "c": 5.129, "beta": 107.52}, "sites": [["Mg", "4g", 0, 0.236, 0], ["Mg", "4i", 0.3966, 0, 0.2026], ["Mg", "8j", 0.2022, 0.1211, 0.6081], ["Zn", "4h", 0, 0.3078, 0.5], ["In", "2a", 0, 0, 0]]}}, "notes_on_the_results": {"notes": ["No moments survive from a start with parallel spins."]}, "run_times": {"relaxation_and_ground_state": ["The learned potential PET-MAD, first guess at the structure, which DFT may not use (11 atoms): 13 s on 4 vCPUs (Intel Xeon).", "r²SCAN single point, 2 runs (11 atoms): 20 s (175 k-points, light settings) and 26 s (45 k-points, spin-polarised) on 4 vCPUs (Intel Xeon).", "r²SCAN single point, 2 runs (11 atoms): 9 s (384 k-points) and 13 s (175 k-points, spin-polarised, light settings) on 16 vCPUs (Intel Xeon).", "r²SCAN relaxation, 2 runs (11 atoms, 5 steps): 10 s (200 k-points) and 19 s (384 k-points) on 16 vCPUs.", "r²SCAN single point with band energies (11 atoms, 200 k-points, bands at 268 k-points): 13 s on 16 vCPUs (Intel Xeon).", "Together these used 21 vCPU-minutes."]}}